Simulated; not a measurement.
{"series": "Selective deposition: each precursor, with no inhibitor, on two surfaces. The first is bare Ru(0001), and the second is hydroxylated rutile SnO₂(110), with 4.7 terminal OH and 4.7 bridging OH per nm²", "what_changes": "the precursor", "about": "These values are gathered from the members' own records, and the series may have further members that aren't given here. A pair of members is compared in the methods that have both. The methods disagree on it if two put it in opposite orders, each by more than any stated margin, and it's otherwise too close to tell if one is within that margin. Signs are counted likewise. A percentage is null where the mean size is within the margin. Agreement between methods doesn't show that they're right.", "quantities": [{"quantity": "log₁₀ of the precursor's uptake on the first surface over that on the second, at 250 °C"}, {"quantity": "the precursor's binding energy on the first clean surface less that on the second, in eV, which is negative where the first binds it more strongly", "methods_and_checks": ["Plane-wave PAW DFT, on periodic slabs. Learned potentials quenched any glass and proposed the poses and paths, and r²SCAN+rVV10 refined the lowest, so it gives the structures, bond lengths and charges. The other functionals' energies are single points on those structures, with hybrids only where the slab has a gap. A lower pose or path may exist, and only a few sorts of first reaction were searched. This method's transition states missed our check against measurements: r²SCAN+rVV10 put 18 of 19, mostly of small molecules on silicon and metals, lower against the gas than experiments do, and was off by 0.38 eV on average (76% of their mean size, or 3.7 decades in a rate at 250 °C), and rev-vdW-DF2 by 0.30 eV (59%). A second check judged r²SCAN+rVV10's mean errors by pass marks that we fixed beforehand. Its measurements are mostly of small molecules, and its desorptions mostly of weakly bound ones, near 200 K. The 55 free-energy barriers to desorption from metals were 22% off, mostly too high, which passes, but is no better than guessing one value for all (rev-vdW-DF2 was 30% off, mostly too low, and misses). Without Au and Ag r²SCAN+rVV10's error is 32%, which would miss. The 31 on bare oxides and graphite were 18% off, which passes (rev-vdW-DF2 was 29% off, and misses). The 20 prefactors of desorption were 1.5 decades off, mostly too high, which only just passes, but is no better than guessing one value for all. The 16 free-energy barriers to a first reaction on metals were 26% off, mostly too low, which misses (rev-vdW-DF2 was 26% off, mostly too low, and misses). The 14 free-energy barriers to a layer's decomposition on metals were 51% off, mostly too high, which misses, and is no better than guessing one value for all (rev-vdW-DF2 was 50% off, and misses). The worst was four times too high, in a perfect layer that left its fragments no free site, and 3 more layers gave no value. The 10 chances that a precursor reacts at a collision were 4.2 decades off, too high in 8, which misses, and is no better than guessing one value for all (rev-vdW-DF2 was 4.0 decades off, too high in 8, and misses). About half of those references are our estimates from the dose that saturates a face, whereas the calculation is for its best site. The 12 chances that H₂ or CH₄ reacts at a collision with a metal were 1.6 decades off, too high in 12, which passes (rev-vdW-DF2 was 1.0 decades off, too high in 10, and passes). The 43 full layers' densities were 27% off, which misses. On metals the outcome was right for 42 of 43 molecules that react on heating, and 18 of 27 that leave whole, which misses. Another 5 of its slowest cases hadn't ended. No rate was checked for a precursor of Mo, Ru or Hf, on a native oxide, or for any precursor on a layer. These are calculated steps on ideal slabs, and no forecast of whether or where a film grows, even where the methods agree. A rule that we built on such steps called 22 of 50 published cases of selective deposition rightly (44%), where always saying “no selectivity” gets 25."], "members": [{"member": "Ru(dmbd)(CO)₃ [tricarbonyl(2,3-dimethylbutadiene)ruthenium]", "r²SCAN+rVV10": -3.48, "rev-vdW-DF2": -2.97, "optB88-vdW": -2.43}, {"member": "Ru(tmm)(CO)₃ [tricarbonyl(trimethylenemethane)ruthenium]", "note": "Its binding on Ru(0001) has these doubts. The bound molecule has a bond far longer than in the gas (Ru–C, by 61%), so it's only loosely called whole. Its binding, and the barriers that count from it, are those of a molecule that has already opened or partly come apart.", "r²SCAN+rVV10": -3.61, "rev-vdW-DF2": -3.1, "optB88-vdW": -2.56}, {"member": "RuO₄ [ruthenium tetroxide]", "note": "Its binding on Ru(0001) has these doubts. The search for poses also met a reacted state (RuO₄ → RuO₂* + O* + O*) at about -6.7 eV in r²SCAN+rVV10, below the bound molecule and every product on the surface that is given. No path to it is given, so the molecule may be held more firmly than these values and rates suggest. One of its paths starts from a minimum at about -5.3 eV in r²SCAN+rVV10, which lies below the bound molecule but wasn't counted as whole. A molecule that settles there is held more firmly, and may face higher barriers, than is given. Its binding on SnO₂ has these doubts. D3's coefficients for Ru switch near these structures, by a step of about 0.08 eV for each such atom, so HSE06-D3(BJ)'s values are less sure.", "r²SCAN+rVV10": -4.27, "rev-vdW-DF2": -3.74, "optB88-vdW": -3.66}]}]}